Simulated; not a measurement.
{"formula": "ZnV2S4", "space_group": "Ima2", "property": "magnetic ordering temperature, exchange couplings and magnons", "method": {"name": "r²SCAN fit to collinear orders' energies, with a classical Monte Carlo", "program": "The DFT code and UppASD 6.0.2", "known_error": "On insulators in our tests, it came within a quarter of the measured ordering temperature for 8 of 17, and was mostly too high."}, "notes": ["The couplings are from the energies of collinear orders, with the relaxed crystal held. 24 runs were made, in cells of up to 28 atoms. The k-meshes have 32 to 64 points.", "The Curie–Weiss temperature is much rougher than an ordering temperature, and can have the wrong sign where couplings compete.", "A coupling's neighbours are the number of such pairs that an atom of its first site has, on average.", "With the same couplings, quantum spins S would have mean-field and Curie–Weiss temperatures (S + 1)/S times as large as these classical ones.", "An element's sites are numbered as they come in the structure.", "The remaining notes are on the crystal's structure and ground state.", "r²SCAN can choose the wrong magnetic order, or give one to a crystal that really has none."], "caution": "Some of these results are doubtful; see the notes after them.", "structure": {"cell": {"a": 7.16, "b": 9.755, "c": 7.188}, "sites": [["Zn", "4b", 0.25, 0.1254, 0], ["V", "4a", 0, 0, 0.4874], ["V", "4b", 0.25, 0.7281, 0.204], ["S", "4b", 0.25, 0.0124, 0.7106], ["S", "4b", 0.25, 0.5171, 0.7517], ["S", "8c", 0.0207, 0.747, 0.9612]], "relaxed_in": "r²SCAN", "starting_structure": "a calculated one from the Alexandria database"}, "values": {"curie_temperature_K": 343, "mean_field_temperature_K": 627, "curie_weiss_temperature_K": 627, "model_keeps_the_order": true, "magnon_bandwidth_meV": 324, "spin_wave_stiffness_meV_Å2": 262, "exchange_stiffness_pJ_per_m": 3.3, "mean_spins_with_what_they_induce_μB": {"V1": 2.0, "V2": 2.0}, "chief_couplings": [{"pair": "V1–V2", "distance_Å": 3.25, "neighbours": 2, "J_meV": 59.7}, {"pair": "V1–V2", "distance_Å": 3.79, "neighbours": 2, "J_meV": 13.5}, {"pair": "V1–V2", "distance_Å": 6.02, "neighbours": 2, "J_meV": 7.9}]}, "ground_state": {"method": "r²SCAN", "program": "dft", "energy_above_hull_meV_per_atom": 19, "magnetic_order": "ferromagnetic"}, "notes_on_the_results": {"notes": ["They are fitted to E = −Σ J e·e over pairs of unit vectors, so a positive J favours parallel spins. There are 7 couplings, out to 6.1 Å, which take in those of longer bonds. Of the couplings, 4 are too small to tell from none, and taken as none. The fit has no separate term for one bond within that reach, at 6.06 Å, so its coupling is either missing or taken in by others. The fit misses the energies by 4.8 meV per spin, where those energies span 160 meV per spin. So large a misfit could hide weak couplings that matter, so the results are rough.", "All of one atom's couplings add up to: V1 +162, V2 +162 meV.", "In the model this order is stable against every small turn, so no spiral, canting or other order lies lower.", "The magnons are from linear spin-wave theory without anisotropy. Their stiffness is the geometric mean of three principal values that run from 150 to 460 meV Å².", "The remaining notes are on the crystal's structure and ground state.", "Without a U, the gap in r²SCAN of a compound with moments on an open d shell can be several times too narrow."]}, "run_times": {"this_property": ["r²SCAN single point, 20 runs (spin-polarised): from 12 s (28 atoms, 36 k-points) to 67 s (28 atoms, 32 k-points) on 16 vCPUs, summing to 8.8 min.", "r²SCAN single point, 4 runs (14 atoms, 4×4×4 k-mesh, spin-polarised): 21 to 35 s each on 4 vCPUs (AMD EPYC), summing to 1.9 min.", "UppASD, classical Heisenberg Monte Carlo temperature scan with the model's ground state and spin waves (4 spins and 12 couplings per cell, supercells of some thousands of spins): 37 s on 16 vCPUs (AMD EPYC).", "Together these used 2.6 vCPU-hours."]}}